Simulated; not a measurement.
{"formula": "NbSb2", "space_group": "C2/m", "property": "shifts of the vibrations at Γ with pressure", "method": {"name": "harmonic modes at Γ, from force constants by perturbation theory in r²SCAN, in cells with 2% less and more volume, with the shape and atoms relaxed", "program": "The DFT code, with our own scripts for the modes and their slopes", "known_error": "In our only test on a metal, Sb, the slope was nearly twice the measured one, while in 14 insulators without moments, half of 62 measured slopes, all under 10 cm⁻¹ per GPa, were met within 0.4."}, "notes": ["A Grüneisen parameter is −d ln ν/d ln V, and a slope is that times the frequency over the bulk modulus, both at zero pressure and 0 K.", "In our tests, two codes' Grüneisen parameters differed by up to 0.15 for lines above 170 cm⁻¹, and mostly by up to 0.4 for those from 90 to 150, and none under 90 was compared. For a line near 90 cm⁻¹ that pressure softens fast, they were −5.9 and −4.4.", "In our tests on 20 non-magnetic metals in r²SCAN, 1.5 times the k-points along each axis changed the highest line's Grüneisen parameter by 3% or less in 18, and by 10 and 14% in the other two.", "The cell's angles change too, so the axes' changes needn't add up to the volume's.", "The k-points can move a metal's low modes far: in our tests a denser mesh raised one by half in one metal, and made a large imaginary one real in another.", "The values leave out spin–orbit coupling."], "caution": "Some of these results are doubtful; see the notes after them.", "structure": {"cell": {"a": 10.283, "b": 3.677, "c": 8.401, "beta": 120.07}, "sites": [["Nb", "4i", 0.1519, 0, 0.1907], ["Sb", "4i", 0.1489, 0, 0.5355], ["Sb", "4i", 0.4047, 0, 0.1093]], "relaxed_in": "r²SCAN", "starting_structure": "a measured one from the Crystallography Open Database"}, "values": {"highest_mode_slope_cm-1_per_GPa": 4.1, "highest_mode_gruneisen_parameter": 1.69, "least_gruneisen_parameter_of_modes_from_50_cm-1": 0.8, "modes": [{"frequency_cm-1": 95, "symmetry": "Bu", "allowed_in": "infrared", "gruneisen_parameter": 1.4, "slope_cm-1_per_GPa": 1.3, "kinetic_energy_and_motion": "Sb 94%"}, {"frequency_cm-1": 109, "symmetry": "Au", "allowed_in": "infrared", "gruneisen_parameter": 1.6, "slope_cm-1_per_GPa": 1.8, "kinetic_energy_and_motion": "Sb 99%"}, {"frequency_cm-1": 115, "symmetry": "Ag", "allowed_in": "Raman", "gruneisen_parameter": 0.8, "slope_cm-1_per_GPa": 0.9, "kinetic_energy_and_motion": "Sb 86%; stretches Sb–Sb"}, {"frequency_cm-1": 121, "symmetry": "Bg", "allowed_in": "Raman", "gruneisen_parameter": 1.2, "slope_cm-1_per_GPa": 1.5, "kinetic_energy_and_motion": "Sb 96%; stretches Sb–Sb and Nb–Sb"}, {"frequency_cm-1": 124, "symmetry": "Bg", "allowed_in": "Raman", "gruneisen_parameter": 1.2, "slope_cm-1_per_GPa": 1.5, "kinetic_energy_and_motion": "Sb 96%; stretches Sb–Sb and Nb–Sb"}, {"frequency_cm-1": 132, "symmetry": "Ag", "allowed_in": "Raman", "gruneisen_parameter": 1.0, "slope_cm-1_per_GPa": 1.3, "kinetic_energy_and_motion": "Sb 88%"}, {"frequency_cm-1": 142, "symmetry": "Bu", "allowed_in": "infrared", "gruneisen_parameter": 1.3, "slope_cm-1_per_GPa": 1.8, "kinetic_energy_and_motion": "Sb 97%"}, {"frequency_cm-1": 153, "symmetry": "Ag", "allowed_in": "Raman", "gruneisen_parameter": 1.2, "slope_cm-1_per_GPa": 1.8, "kinetic_energy_and_motion": "Sb 95%; stretches Sb–Sb and Nb–Sb"}, {"frequency_cm-1": 196, "symmetry": "Ag", "allowed_in": "Raman", "gruneisen_parameter": 1.81, "slope_cm-1_per_GPa": 3.5, "kinetic_energy_and_motion": "Sb 81%, Nb 19%; stretches Sb–Sb"}, {"frequency_cm-1": 201, "symmetry": "Au", "allowed_in": "infrared", "gruneisen_parameter": 1.46, "slope_cm-1_per_GPa": 2.9, "kinetic_energy_and_motion": "Nb 72%, Sb 28%; stretches Nb–Sb"}, {"frequency_cm-1": 201, "symmetry": "Bg", "allowed_in": "Raman", "gruneisen_parameter": 1.55, "slope_cm-1_per_GPa": 3.1, "kinetic_energy_and_motion": "Nb 92%; stretches Nb–Sb"}, {"frequency_cm-1": 213, "symmetry": "Ag", "allowed_in": "Raman", "gruneisen_parameter": 1.82, "slope_cm-1_per_GPa": 3.8, "kinetic_energy_and_motion": "Nb 80%, Sb 20%; stretches Nb–Sb"}, {"frequency_cm-1": 215, "symmetry": "Bu", "allowed_in": "infrared", "gruneisen_parameter": 1.69, "slope_cm-1_per_GPa": 3.6, "kinetic_energy_and_motion": "Nb 67%, Sb 33%; stretches Nb–Sb"}, {"frequency_cm-1": 228, "symmetry": "Bu", "allowed_in": "infrared", "gruneisen_parameter": 1.53, "slope_cm-1_per_GPa": 3.5, "kinetic_energy_and_motion": "Nb 68%, Sb 32%; stretches Nb–Sb"}, {"frequency_cm-1": 245, "symmetry": "Ag", "allowed_in": "Raman", "gruneisen_parameter": 1.69, "slope_cm-1_per_GPa": 4.1, "kinetic_energy_and_motion": "Nb 69%, Sb 31%; stretches Nb–Sb"}], "bulk_modulus_GPa": 102, "percent_change_of_axes_for_1_percent_of_volume": {"a": 0.27, "b": 0.42, "c": 0.33}}, "ground_state": {"method": "r²SCAN", "program": "dft", "energy_above_hull_meV_per_atom": 0, "magnetic_order": "none"}, "notes_on_the_results": {"notes": ["If it's really a metal, free electrons largely hide the infrared lines.", "A separate calculation of its harmonic spectrum, by frozen waves, found no imaginary mode at its own wavevectors.", "The remaining notes are on the crystal's structure and ground state.", "Learned potentials relaxed some other structures of this formula and put them higher, and DFT didn't calculate them, so one may still be lower."]}, "run_times": {"this_property": ["r²SCAN relaxation in a fixed cell, 7 runs (6 atoms, 756 k-points): from 16 s (3 steps) to 22 s (5 steps) on 16 vCPUs (AMD EPYC), summing to 2.2 min.", "r²SCAN DFPT Γ-point phonons with their ground state, 3 runs (6 atoms, 756 k-points): 11 to 15 min each on 16 vCPUs (AMD EPYC), summing to 40 min.", "Together these used 11 vCPU-hours."]}}